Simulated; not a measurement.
{"formula": "HfRh", "space_group": "Pm-3m", "property": "relaxed structure and ground state", "method": {"name": "r²SCAN+D3", "program": "dft", "in_general": "The crystal is relaxed with density functional theory in a plane-wave PAW code, using r²SCAN+D3, with spin. That is r²SCAN, a meta-GGA functional, with the D3(BJ) correction for dispersion forces. DFT starts from a learned potential's guess (PET-MAD or PET-OMat) where that lies near the starting structure, and from the starting structure too where the guess goes far. A few collinear magnetic orders are tried wherever a moment survives, and the relaxation keeps the starting symmetry unless such an order lowers it. All this is at 0 K, for perfectly ordered crystals, without zero-point energy, spin–orbit coupling or a Hubbard U. D3 adds an attraction between pairs of atoms, whose strength goes by their elements and their numbers of neighbours. It is used with Becke–Johnson damping and without its three-body term. D4 has one, but its pair terms differ too, since they depend on charges and have other fitted numbers. In the binding between layers, chains or molecules, that difference outweighed the triples in about half of 38 crystals that we compared. For some elements the pairs' strength can change abruptly with the number of neighbours, which put steps of up to 75 meV per atom in the energies of their measured crystals as we scaled the cells. Such steps turned up with Cr, Mn, Fe, Co, Ni, Ge, Mo, Tc, Ru, Pd, In, Sn, W, Re, Tl and Pb, though seldom with some of them."}, "structure": {"cell": {"a": 3.24}, "sites": [["Hf", "1a", 0, 0, 0], ["Rh", "1b", 0.5, 0.5, 0.5]], "relaxed_in": "r²SCAN+D3", "starting_structure": "a measured one from the Crystallography Open Database", "before_relaxation": {"space_group": "Pm-3m", "cell": {"a": 3.227}, "sites": [["Hf", "1a", 0, 0, 0], ["Rh", "1b", 0.5, 0.5, 0.5]]}}, "values": {"volume_Å3_per_atom": 17.0, "density_g_per_cm3": 13.74, "formation_energy_eV_per_atom": -0.877, "band_gap_eV": 0.0, "magnetic_order": "none"}, "measured": ["Measured at an unlisted temperature: a = 3.227 Å (Zeitschrift für Metallkunde 55, 704, 1964; COD 1522742). The relaxed volume is 1.2% larger."], "notes_on_the_results": {"notes": ["Relaxed HfRh: space group Pm-3m, 2 atoms in the primitive cell, 17.00 Å³ per atom, 13.74 g/cm³", "Neighbours: Hf has 8 Rh at 2.81 Å and 6 Hf at 3.24 Å. Rh has 8 Hf at 2.81 Å and 6 Rh at 3.24 Å.", "Formation energy: −0.877 eV per atom, from hcp Hf (space group P6_3/mmc) and fcc Rh (space group Fm-3m).", "Magnetism: no moments. No lower state came from starting with parallel or opposed spins.", "Band gap (r²SCAN+D3): none, so it is a metal. The density of states at the Fermi level, averaged over about 0.1 eV, is 0.85 per eV per atom."]}, "run_times": {"this_calculation": ["r²SCAN+D3 single point, 9 runs: from 1 s (2 atoms, 1,458 k-points, light settings) to 33 s (4 atoms, 1,024 k-points, spin-polarised, light settings) on 4 vCPUs, summing to 84 s.", "r²SCAN+D3 relaxation, 2 runs (2 atoms): 7 s (2,916 k-points, 5 steps) and 10 s (6,912 k-points, 4 steps) on 4 vCPUs (AMD EPYC).", "r²SCAN+D3 single point with band energies (2 atoms, 1,372 k-points, bands at 204 k-points): 2 s on 4 vCPUs (AMD EPYC).", "s-dftd3, D3 dispersion energies at several volumes (2 atoms): 1 s on 4 vCPUs (AMD EPYC).", "Together these used 6.9 vCPU-minutes."]}}